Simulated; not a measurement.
{"material": "amorphous SiO₂/largely crystalline HfO₂ with an oxide layer of 50% Ge and 50% V, at 3.6×10¹⁴ cations/cm²", "family": "thinner and thicker dipole layers between amorphous silica and largely crystalline hafnia", "design": {"dopant": "V", "codopant": "Ge", "share": 50, "cations": 4}, "added_cations_1e14_per_cm2": {"Ge": 1.81, "V": 1.81}, "method": "Learned potentials made this structure. NEP89 quenched the two films, and PET-MAD relaxed them, and then, with every mass set to 25 u, melted the middle of the stack at 5000 K, held it at 3200 K for 4.5 ps, cooled it to 1400 K in 9 ps and then to 100 K, and relaxed it. r²SCAN at 500 eV (PAW, Γ point, dipole correction) then relaxed it for up to 12 steps, towards 0.12 eV/Å. Atoms tagged 0 stayed where the potentials put them, and those tagged 2 moved as one body. The undoped stacks' and crystalline oxides' values were calculated beforehand in the DFT code, with the same PAW files. A threshold shift is the vacuum step of a blank, which is the same stack with a layer of HfO₂, less this stack's. The blank's layer has as many cations as this one. What HSE06 adds to the blank is taken from a blank with eight. No cell was tested for whether bonds still join the silica to the hafnia.", "check_against_measurements": "At this dose the method failed its check. With La, Al and Y, mean shifts from the blank were 0.165 V off, where predicting no shift gives 0.166, though the three came out in the measured order. From the stack with no layer, which wasn't the check's zero, they were 0.05 V off. The measured values were interpolated or scaled from other doses, and the other elements and quantities are unchecked at this one. No measured shift was compared for Ge. No measured shift was compared for V.", "limits": "There is no silicon channel, gate metal or fixed charge, and the layer was put at the interface by hand. The potentials have no explicit long-range electrostatics. PET-MAD's energies favour large dipoles more than r²SCAN's do, so it probably exaggerates differences between layers. The slab's free faces can set its gap. The melt's height is fixed by an assumed volume for each oxide, which the added thickness mostly repeats.", "note": "This is one small glass. Its step scatters from glass to glass by 0.6 to 1.2 V, depending on the layer, so only the mean of many is a prediction. A state's shares are as the DFT code divides it among the atoms, and another division would give other shares.", "zero_of_the_shifts": "The blank only adds HfO₂ to HfO₂, which should shift nothing, yet its vacuum step lies 0.21 ± 0.05 V from that of the stack with no layer, for an unknown cause. So the zero of these shifts is unsure by about that much, and those from the blank were mostly more negative than the measured ones. This layer's mean shift is negative from the blank and positive from the stack with no layer, so the calculation doesn't show which way it moves a threshold.", "threshold_shift_of_all_cells_V": {"mean": -0.14, "standard_error": 0.072, "cells": 121, "mean_from_the_stack_with_no_layer": 0.063}, "r2SCAN": {"vacuum_step_hafnia_less_silica_eV": -0.941, "slab_gap_eV": 1.812, "highest_filled_state_shares": {"O": 0.96, "Si": 0.0, "Hf": 0.04, "V": 0.0, "Ge": 0.0}, "lowest_empty_state_shares": {"O": 0.23, "Si": 0.0, "Hf": 0.04, "V": 0.73, "Ge": 0.0}, "threshold_shift_V": -0.178, "largest_force_left_eV_per_angstrom": 0.108, "dopants": {"Ge": {"effective_coordination_number": 3.98, "oxygen_bond_angstrom": 1.749, "share_of_its_oxygens_on_Si": 0.12, "share_of_its_oxygens_on_Hf": 0.75}, "V": {"effective_coordination_number": 4.02, "oxygen_bond_angstrom": 1.729, "share_of_its_oxygens_on_Si": 0.0, "share_of_its_oxygens_on_Hf": 0.88}}, "Si_O_Si_bridges": 46, "oxygens_on_one_Si": 4, "O_O_bonds": 0}, "HSE06_on_that_structure": {"vacuum_step_hafnia_less_silica_eV": -0.984, "slab_gap_eV": 3.005}, "structure_from_the_learned_potentials": {"cell_angstrom": [10.5, 10.5, 28.0], "elements": "O O O O Si O O Si O O O Si O O Si O O Si O O O O O O O O O O Si O Si O Si O O Si O Si O O O O Si O Si O O Si O O Si Si Si O O Si O O O O O Si Si O Si Si O Si Si Si O O O O O O O O O O O Hf Hf O Hf Hf O O O O O O O O O O O O O Hf O Hf O Hf O O O Hf O O O O Hf O O O O O Hf O Hf O Hf Hf Hf Hf Hf Hf Hf Hf O O O Hf Hf O O Hf O O O Hf O Hf O O V V O O Ge Ge O O O O O", "tags": "1011110101001111001100110100100110001000100101010101011100000001010010011121111122212121112221212222221212111222111122121121111121221222222211121111111111111", "positions_angstrom": [[1.267, 1.897, 9.915], [8.316, 8.392, 5.408], [4.87, 3.621, 11.675], [1.212, 6.708, 12.95], [1.507, 2.597, 11.372], [8.753, 4.611, 12.182], [6.318, 6.711, 5.229], [4.391, 2.09, 11.576], [1.421, 1.264, 5.483], [6.494, 0.232, 10.157], [6.534, 1.057, 5.908], [5.37, 5.598, 5.921], [4.044, 9.582, 10.124], [4.324, 5.308, 9.674], [8.711, 8.799, 11.528], [10.497, 2.52, 12.042], [9.181, 1.003, 5.549], [1.27, 0.757, 8.78], [7.863, 10.035, 12.219], [7.936, 2.095, 11.522], [0.269, 9.429, 5.684], [5.67, 9.144, 5.716], [8.148, 7.371, 12.12], [3.165, 7.558, 8.732], [2.613, 5.385, 7.524], [6.542, 5.573, 11.089], [7.86, 4.992, 8.085], [8.038, 2.604, 7.266], [4.971, 5.164, 11.164], [3.978, 0.631, 5.684], [2.709, 4.539, 6.14], [9.016, 6.123, 10.064], [2.709, 8.733, 9.75], [3.137, 3.019, 6.437], [5.168, 0.045, 7.981], [8.206, 8.943, 8.308], [1.476, 9.747, 9.361], [0.126, 0.5, 6.066], [1.202, 4.577, 5.547], [2.591, 0.856, 7.853], [1.883, 4.169, 11.479], [9.595, 8.329, 7.729], [6.825, 8.054, 5.99], [4.123, 5.978, 12.262], [2.78, 1.459, 6.352], [4.38, 1.676, 10.001], [8.992, 4.563, 5.746], [8.087, 5.923, 11.397], [10.44, 6.802, 5.755], [5.566, 1.207, 12.336], [10.389, 5.257, 6.228], [1.247, 8.211, 12.362], [3.793, 6.082, 8.364], [10.282, 8.849, 11.972], [9.385, 3.597, 9.849], [6.987, 0.773, 11.603], [3.939, 5.173, 5.252], [8.042, 10.459, 7.742], [7.034, 8.044, 7.619], [0.086, 0.824, 7.679], [4.993, 6.322, 7.321], [9.786, 8.22, 6.114], [7.77, 4.099, 6.735], [8.419, 8.887, 9.922], [9.235, 4.966, 8.955], [4.994, 0.245, 9.539], [6.305, 4.276, 6.077], [5.329, 0.082, 6.358], [9.135, 3.177, 11.411], [7.97, 1.132, 6.631], [10.423, 5.112, 7.863], [2.144, 7.999, 11.045], [4.346, 7.248, 19.066], [1.649, 0.227, 19.167], [5.688, 7.082, 22.717], [6.85, 6.76, 18.322], [3.909, 4.919, 17.073], [6.153, 5.509, 15.615], [3.049, 7.324, 15.295], [5.009, 8.374, 16.8], [8.451, 1.831, 20.955], [1.731, 8.828, 22.343], [4.317, 0.079, 21.244], [2.215, 2.278, 17.479], [9.565, 3.581, 21.244], [7.373, 2.532, 16.256], [5.729, 5.326, 20.761], [10.032, 7.166, 19.156], [9.06, 5.788, 16.882], [3.194, 10.289, 15.715], [8.13, 7.077, 22.769], [2.878, 0.079, 22.768], [3.202, 5.329, 20.956], [9.573, 10.479, 19.055], [0.438, 7.081, 22.715], [9.972, 3.539, 19.184], [5.688, 3.578, 22.719], [0.48, 8.827, 20.758], [2.879, 3.578, 22.771], [1.73, 5.328, 22.343], [8.13, 0.078, 22.767], [6.983, 8.828, 22.344], [8.739, 9.348, 14.943], [1.731, 1.827, 22.343], [0.149, 3.887, 16.789], [0.479, 5.329, 20.757], [5.393, 2.71, 16.002], [2.913, 0.214, 17.61], [7.139, 4.166, 17.625], [3.202, 1.83, 20.955], [8.453, 8.828, 20.954], [8.45, 5.33, 20.953], [0.517, 8.996, 18.683], [7.198, 0.617, 15.702], [2.044, 9.19, 13.393], [8.875, 1.835, 17.41], [8.129, 3.58, 22.771], [5.729, 1.821, 20.761], [9.803, 4.692, 15.127], [0.478, 1.82, 20.759], [2.452, 5.225, 13.047], [8.346, 3.447, 14.853], [6.981, 1.827, 22.345], [5.757, 8.715, 18.689], [2.129, 3.979, 16.383], [10.452, 5.337, 18.495], [0.281, 1.719, 18.528], [8.93, 10.408, 16.888], [4.316, 3.58, 21.247], [3.398, 7.02, 17.289], [2.879, 7.078, 22.769], [5.73, 8.827, 20.761], [4.501, 10.337, 18.811], [9.567, 0.08, 21.242], [6.982, 5.329, 22.345], [3.202, 8.829, 20.954], [0.438, 3.581, 22.713], [4.317, 7.081, 21.244], [5.689, 0.08, 22.717], [0.438, 0.079, 22.715], [0.454, 0.249, 16.979], [6.377, 9.211, 15.534], [1.138, 4.292, 14.512], [9.567, 7.08, 21.242], [2.831, 1.885, 12.082], [1.69, 5.713, 17.59], [9.098, 7.803, 15.565], [7.245, 5.758, 17.092], [9.889, 8.411, 16.977], [7.271, 9.462, 17.604], [4.903, 4.33, 15.716], [3.303, 8.938, 14.602], [3.518, 4.22, 14.651], [7.421, 7.44, 15.783], [9.774, 6.644, 14.539], [2.263, 8.628, 17.773], [5.014, 9.08, 14.141]]}, "structure_after_r2SCAN": {"cell_angstrom": [10.5, 10.5, 28.0], "elements": "O O O O Si O O Si O O O Si O O Si O O Si O O O O O O O O O O Si O Si O Si O O Si O Si O O O O Si O Si O O Si O O Si Si Si O O Si O O O O O Si Si O Si Si O Si Si Si O O O O O O O O O O O Hf Hf O Hf Hf O O O O O O O O O O O O O Hf O Hf O Hf O O O Hf O O O O Hf O O O O O Hf O Hf O Hf Hf Hf Hf Hf Hf Hf Hf O O O Hf Hf O O Hf O O O Hf O Hf O O V V O O Ge Ge O O O O O", "tags": "1011110101001111001100110100100110001000100101010101011100000001010010011121111122212121112221212222221212111222111122121121111121221222222211121111111111111", "positions_angstrom": [[1.211, 1.892, 9.915], [8.316, 8.392, 5.408], [4.77, 3.581, 11.661], [0.849, 6.648, 12.707], [1.424, 2.571, 11.388], [8.693, 4.607, 12.231], [6.318, 6.711, 5.229], [4.277, 2.06, 11.578], [1.421, 1.264, 5.483], [6.431, 0.311, 10.14], [6.534, 1.057, 5.908], [5.37, 5.598, 5.921], [4.027, 9.551, 10.122], [4.276, 5.31, 9.688], [8.521, 8.802, 11.488], [10.404, 2.469, 12.04], [9.181, 1.003, 5.549], [1.27, 0.757, 8.78], [7.729, 10.048, 12.202], [7.841, 2.128, 11.533], [0.269, 9.429, 5.684], [5.67, 9.144, 5.716], [7.969, 7.376, 12.083], [3.165, 7.561, 8.705], [2.613, 5.385, 7.524], [6.446, 5.509, 11.142], [7.86, 4.992, 8.085], [8.038, 2.604, 7.266], [4.853, 5.132, 11.202], [3.978, 0.631, 5.684], [2.709, 4.539, 6.14], [8.954, 6.099, 10.089], [2.688, 8.715, 9.732], [3.137, 3.019, 6.437], [5.168, 0.045, 7.981], [8.206, 8.943, 8.308], [1.474, 9.747, 9.342], [0.126, 0.5, 6.066], [1.202, 4.577, 5.547], [2.591, 0.856, 7.853], [1.784, 4.138, 11.507], [9.595, 8.329, 7.729], [6.825, 8.054, 5.99], [3.952, 5.908, 12.288], [2.78, 1.459, 6.352], [4.263, 1.644, 10.002], [8.992, 4.563, 5.746], [7.985, 5.91, 11.396], [10.44, 6.802, 5.755], [5.464, 1.196, 12.342], [10.389, 5.257, 6.228], [0.999, 8.154, 12.183], [3.793, 6.082, 8.364], [10.103, 8.868, 11.763], [9.35, 3.606, 9.868], [6.889, 0.81, 11.602], [3.939, 5.173, 5.252], [8.042, 10.459, 7.742], [7.034, 8.044, 7.619], [0.086, 0.824, 7.679], [4.993, 6.322, 7.321], [9.786, 8.22, 6.114], [7.77, 4.099, 6.735], [8.233, 8.868, 9.901], [9.235, 4.966, 8.955], [4.936, 0.246, 9.531], [6.305, 4.276, 6.077], [5.329, 0.082, 6.358], [9.068, 3.166, 11.413], [7.97, 1.132, 6.631], [10.423, 5.112, 7.863], [2.061, 7.965, 10.99], [3.756, 7.068, 18.833], [1.079, 0.011, 18.987], [5.049, 6.897, 22.484], [6.325, 6.625, 18.121], [3.292, 4.711, 16.995], [5.515, 5.322, 15.524], [2.617, 7.044, 14.982], [4.473, 8.156, 16.575], [7.811, 1.646, 20.722], [1.091, 8.642, 22.111], [3.678, -0.106, 21.011], [1.585, 2.117, 17.3], [8.925, 3.396, 21.011], [6.906, 2.392, 16.079], [5.09, 5.14, 20.528], [9.415, 6.977, 18.924], [8.532, 5.732, 16.538], [2.812, 10.066, 15.564], [7.491, 6.892, 22.537], [2.239, -0.107, 22.535], [2.562, 5.144, 20.723], [8.996, 10.278, 18.824], [-0.202, 6.895, 22.483], [9.415, 3.366, 18.94], [5.049, 3.393, 22.486], [-0.159, 8.642, 20.526], [2.239, 3.393, 22.539], [1.091, 5.143, 22.111], [7.49, -0.107, 22.535], [6.343, 8.642, 22.112], [8.128, 9.135, 14.79], [1.091, 1.641, 22.111], [-0.466, 3.768, 16.482], [-0.161, 5.144, 20.524], [4.898, 2.489, 16.053], [2.301, 0.057, 17.392], [6.752, 4.048, 17.438], [2.562, 1.645, 20.722], [7.813, 8.643, 20.722], [7.811, 5.144, 20.721], [-0.042, 8.8, 18.482], [6.726, 0.486, 15.493], [1.671, 9.128, 13.287], [8.396, 1.664, 17.195], [7.49, 3.395, 22.538], [5.089, 1.635, 20.529], [9.282, 4.594, 14.777], [-0.161, 1.634, 20.527], [2.207, 5.291, 13.067], [7.808, 3.317, 14.638], [6.342, 1.642, 22.113], [5.167, 8.554, 18.461], [1.52, 3.836, 16.194], [9.833, 5.172, 18.234], [-0.279, 1.538, 18.349], [8.398, 10.234, 16.678], [3.676, 3.394, 21.015], [2.84, 6.841, 17.074], [2.239, 6.893, 22.536], [5.09, 8.641, 20.528], [3.892, 10.154, 18.585], [8.928, -0.106, 21.01], [6.342, 5.143, 22.113], [2.562, 8.643, 20.721], [-0.201, 3.395, 22.48], [3.677, 6.895, 21.012], [5.049, -0.106, 22.484], [-0.202, -0.106, 22.483], [-0.054, 0.043, 16.785], [5.898, 9.057, 15.342], [0.687, 4.325, 14.32], [8.928, 6.894, 21.009], [2.73, 1.834, 12.092], [1.077, 5.58, 17.36], [8.557, 7.576, 15.403], [6.706, 5.639, 16.872], [9.332, 8.244, 16.787], [6.696, 9.31, 17.387], [4.345, 4.071, 15.72], [2.923, 8.735, 14.432], [3.04, 3.974, 14.565], [6.846, 7.222, 15.522], [9.356, 6.586, 14.308], [1.683, 8.428, 17.51], [4.594, 8.889, 13.903]]}, "run_times": ["melt and quench of 2 cells with the learned potential PET-MAD, 64 runs (157 atoms): 1,964 to 4,456 s each on 4 vCPUs (AMD EPYC, Intel Xeon).", "r²SCAN relaxation, 128 runs (157 atoms): 90 to 927 s each on 16 vCPUs (AMD EPYC, Intel Xeon).", "HSE06 single point, 4 runs (157 atoms): 409 to 701 s each on 16 vCPUs (AMD EPYC)."]}